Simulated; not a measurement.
{"formula": "Na2NbReO6", "space_group": "P2_1/c", "property": "band gap", "method": {"name": "HSE06, without phonons or spin–orbit coupling", "program": "dft", "known_error": "In our one test on a magnet of a 4d or 5d metal HSE06's gap was about 2 eV wider than the measured one, and in 44 magnetic insulators of 3d metals it missed by 0.7 eV on average."}, "notes": ["Whether the gap is direct is judged in the zone of the magnetic cell, which is twice as large as the crystal's primitive cell and folds its bands.", "HSE06 with spin–orbit coupling isn't set up here for magnets.", "Spin–orbit coupling, which is left out, may change this gap.", "An atomic sphere holds only a third to three quarters of a 4d or 5d ion's spin.", "The remaining notes are on the crystal's structure and ground state.", "Without a U, r²SCAN can turn an insulating oxide or halide with moments into a metal.", "The magnetic orders were compared without spin–orbit coupling, which is strong on Re, and can change which is lowest.", "r²SCAN can give a metal moments that are too large, or that the real one lacks, and can choose the wrong order."], "caution": "Some of these results are doubtful; see the notes after them.", "values": {"band_gap_eV": 0.35, "gap_type": "indirect", "least_direct_gap_eV": 0.58, "band_gap_with_spin_orbit_eV": null, "sizes_of_the_largest_moments_within_atomic_spheres_μB": {"Re": 0.76}}, "structure": {"cell": {"a": 5.44, "b": 5.466, "c": 9.465, "beta": 125.08}, "sites": [["Na", "4e", 0.2507, 0.018, 0.7499], ["Nb", "2a", 0, 0, 0], ["Re", "2d", 0.5, 0, 0.5], ["O", "4e", 0.2057, 0.0079, 0.2538], ["O", "4e", 0.2428, 0.7114, 0.0242], ["O", "4e", 0.3135, 0.219, 0.0242]], "relaxed_in": "r²SCAN", "starting_structure": "a calculated one from the Open Quantum Materials Database"}, "ground_state": {"method": "r²SCAN", "program": "dft", "energy_above_hull_meV_per_atom": 16, "band_gap_eV": 0.0, "band_gap_with_spin_orbit_eV": 0.0, "magnetic_order": "antiferromagnetic"}, "notes_on_the_results": {"notes": ["HSE06's state is the lower of two that were found with the d or f orbitals filled differently, by 3 meV per atom.", "HSE06 can hold up moments and open a false gap in a compound of a 4d or 5d metal that is really a metal, as many ruthenates and molybdates are."]}, "run_times": {"this_property": ["HSE06 single point with band energies, 4 runs (40 atoms, 45 k-points, spin-polarised): from 4.7 min to 5.2 min (both of those: bands at 11 k-points) on 32 vCPUs (Intel Xeon), summing to 20 min.", "PBEsol+U single point, 4 runs (40 atoms, 9 k-points, spin-polarised): 29 to 46 s each on 4 vCPUs (Intel Xeon), summing to 2.4 min.", "PBEsol+U search for the lowest filling of the orbitals (40 atoms, 9 k-points, spin-polarised, light settings): 7.7 min on 4 vCPUs (Intel Xeon).", "PBEsol+U single point (40 atoms, 9 k-points, spin-polarised): 52 s on 4 vCPUs (Intel Xeon).", "Together these used 11 vCPU-hours."]}}